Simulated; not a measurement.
{"formula": "Y5Mg4", "space_group": "P6_3/mcm", "property": "magnetic ground state among collinear orders", "method": {"name": "r²SCAN", "program": "dft", "known_error": "On metals with no moment on V to Ni or in an f shell in our tests, it told rightly whether a magnet has a net moment or is an antiferromagnet in 4 of 7, gave moments to 7 of 18 that have no magnetic order, and made weak magnets' moments several times too large. Its competing phases and elements may have used any of our builds. Put on one zero, their energies agreed within 0.13 meV per atom in nine of ten, but about one magnetic run in fifty ended in another state."}, "notes": ["The moments are spins alone, and a site's is that within a sphere whose radius is about 0.4 of its atom's shortest bond.", "A label such as Y2 counts that element's sites, in the structure's order."], "caution": "Some of these results are doubtful; see the notes after them.", "structure": {"cell": {"a": 9.483, "c": 6.71}, "sites": [["Y", "4d", "1/3", "2/3", 0], ["Y", "6g", 0.3112, 0, 0.25], ["Mg", "2b", 0, 0, 0], ["Mg", "6g", 0.648, 0, 0.25]], "relaxed_in": "r²SCAN", "starting_structure": "a calculated one from the Alexandria database"}, "values": {"magnetic_order": "antiferromagnetic", "kind_of_order_is_decided_in_this_method": false, "net_moment_μB_per_formula_unit": 0.0, "site_moments_μB": {"Y2": [0.3, -0.3, 0.08, -0.08]}, "list_of_orders": [{"order": "the ground state's order", "energy_meV_per_magnetic_atom": -31}, {"order": "parallel spins on Y2", "energy_meV_per_magnetic_atom": -29}, {"order": "parallel spins (no moment on Y)", "energy_meV_per_magnetic_atom": 0}]}, "ground_state": {"method": "r²SCAN", "program": "dft", "energy_above_hull_meV_per_atom": 97}, "notes_on_the_results": {"notes": ["By their coarse meshes of k-points, the list's energies can be several meV off.", "The magnetic order is undecided, since the lowest states are too close to rank with confidence. One of them has a net moment of 0.8 μB per formula unit, and the values are for another. Spins are parallel out to 6.79 Å, and opposed in all of the Y2–Y2 pairs at 8.95 Å and in 2/3 at 9.48 Å. The spins form alternating (100) layers, 8.2 Å apart. DFT often gives a metal weak moments that the real one lacks, so this one's may not be real.", "This is the lowest state found from nine collinear starts. The list's distances and energies, per magnetic atom, are from rougher runs with fewer k-points, on the structure relaxed from parallel spins. With the two compared states relaxed and with the full k-points, this state lies 35 meV per magnetic atom below the state that is the list's zero. The atoms that count as magnetic here are 1/5 of the Y.", "In its magnetic order, a distortion strains the crystal by up to 0.4% and shifts atoms by up to 0.02 Å, which is averaged out in the structure that is given."]}}